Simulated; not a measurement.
{"formula": "Ba6PtAgAu", "space_group": "P-31c", "property": "plasma frequency and Fermi velocity", "method": {"name": "r²SCAN", "program": "The DFT code and BoltzTraP2 26.3.1", "known_error": "In our tests on 28 metals, its plasma frequencies missed the measured ones by 13% in the median and were mostly too high, most of all in the magnets Fe and FeSn, at 1.7 and 2.6 times the measured."}, "notes": ["BoltzTraP2 interpolated the bands from 208 irreducible k-points. The sums over the Fermi surface are at 300 K, without spin–orbit coupling. The plasma frequency is Drude's, unscreened. All electrons are taken to have one mean free path λ, which isn't calculated. Correlations that make electrons heavier are left out."], "structure": {"cell": {"a": 8.08, "c": 15.239}, "sites": [["Ba", "12i", 0.0125, 0.3489, 0.1318], ["Pt", "2c", "1/3", "2/3", 0.25], ["Ag", "2b", 0, 0, 0], ["Au", "2d", "2/3", "1/3", 0.25]], "relaxed_in": "r²SCAN", "starting_structure": "a calculated one from the Alexandria database"}, "values": {"plasma_frequency_eV": 2.0, "rms_fermi_velocity_1e5_m_per_s": 3.91, "resistivity_times_mean_free_path_1e-16_ohm_m2": 49.8, "lowest_plasma_frequency_eV": 1.68, "highest_plasma_frequency_eV": 2.52, "resistivity_times_mean_free_path_along_best_axis_1e-16_ohm_m2": 32.2, "resistivity_times_mean_free_path_along_worst_axis_1e-16_ohm_m2": 68.7}, "ground_state": {"method": "r²SCAN", "program": "dft", "energy_above_hull_meV_per_atom": 17, "magnetic_order": "none"}, "notes_on_the_results": {"notes": ["The plasma frequency is 1.68 eV in the ab plane and 2.52 along c, with a root mean square of 2.00. On their own k-mesh, these sums have 0.48 states per eV and atom at the Fermi level.", "The resistivity times λ is 68.7 × 10⁻¹⁶ Ω m² in the ab plane and 32.2 along c, with a harmonic mean of 49.8."]}, "run_times": {"this_property": ["r²SCAN single point with band energies, 7 runs (18 atoms, 75 k-points): from 21 s (bands at 17 k-points) to 92 s (bands at 320 k-points) on 16 vCPUs (AMD EPYC), summing to 6.8 min.", "BoltzTraP2, band interpolation and Boltzmann transport, 4 runs (18 atoms, 10 bands): from 2 s (17 irreducible k-points) to 3 s (208 irreducible k-points) on 4 vCPUs (AMD EPYC), summing to 10 s.", "Together these used 1.8 vCPU-hours."]}}